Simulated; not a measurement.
{"formula": "Cr4GaC2S", "space_group": "P-6m2", "property": "magnetic ground state among collinear orders", "method": {"name": "r²SCAN", "program": "dft", "known_error": "On metals of V to Ni other than oxides and halides in our tests, it told rightly whether a magnet has a net moment or is an antiferromagnet in 82 of 96, made strong magnets' net moments 14% too large on average, and gave moments to 13 of 22 that have no magnetic order. Its competing phases and elements may have used any of our builds. Put on one zero, their energies agreed within 0.13 meV per atom in nine of ten, but about one magnetic run in fifty ended in another state."}, "notes": ["The moments are spins alone, and a site's is that within a sphere whose radius is about 0.4 of its atom's shortest bond.", "A label such as Cr1 counts that element's sites, in the structure's order.", "Plain r²SCAN's moments in the antiferromagnetic metals that we tested were about right where the measured ones are large, but 1 to 2 μB too high where those are about 2 μB or less. Plain r²SCAN also gives moments, small or large, to many metals that have no magnetic order."], "caution": "Some of these results are doubtful; see the notes after them.", "structure": {"cell": {"a": 3.074, "c": 11.497}, "sites": [["Cr", "2g", 0, 0, 0.3564], ["Cr", "2h", "1/3", "2/3", 0.1794], ["Ga", "1a", 0, 0, 0], ["C", "2i", "2/3", "1/3", 0.2636], ["S", "1d", "1/3", "2/3", 0.5]], "relaxed_in": "r²SCAN", "starting_structure": "a calculated one from the Open Quantum Materials Database"}, "values": {"magnetic_order": "antiferromagnetic", "kind_of_order_is_decided_in_this_method": true, "net_moment_μB_per_formula_unit": 0.0, "site_moments_μB": {"Cr1": [2.14, -2.14], "Cr2": [1.93, -1.93], "Ga": [0.11, -0.11]}, "list_of_orders": [{"order": "the ground state's order (spins opposed in all of the Cr1–Cr2 pairs at 2.69 Å, all of the Cr1–Cr1 pairs at 3.30 Å, none of the Cr2–Cr2 pairs at 4.12 Å and all of the Cr1–Cr1 pairs at 4.52 Å)", "energy_meV_per_magnetic_atom": -4.1}, {"order": "spins opposed in all of the Cr1–Cr2 pairs at 2.69 Å, none of the Cr1–Cr1 pairs at 3.30 Å, none of the Cr2–Cr2 pairs at 4.12 Å and none of the Cr1–Cr1 pairs at 4.52 Å", "energy_meV_per_magnetic_atom": 0}, {"order": "spins opposed in all of the Cr1–Cr2 pairs at 2.69 Å, all of the Cr1–Cr1 pairs at 3.30 Å, all of the Cr2–Cr2 pairs at 4.12 Å and all of the Cr1–Cr1 pairs at 4.52 Å", "energy_meV_per_magnetic_atom": 22}]}, "ground_state": {"method": "r²SCAN", "program": "dft", "energy_above_hull_meV_per_atom": 21}, "notes_on_the_results": {"notes": ["By their coarse meshes of k-points, the list's energies can be several meV off.", "Spins are opposed in all of the Cr1–Cr2 pairs at 2.70 Å and in none of the Cr1–Cr1 pairs at 3.07 Å.", "This is the lowest state found from 24 collinear starts. The list's distances and energies, per Cr, are from rougher runs with fewer k-points, on the structure relaxed from parallel spins. With the two compared states relaxed and with the full k-points, this state lies 4.1 meV per Cr below the state that parallel spins led to. Some spins of a parallel start turned over by themselves, so there is no relaxed parallel state to compare with. The list leaves out further states, from +30 up."]}}